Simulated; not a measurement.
{"formula": "MgIrPtZn", "space_group": "F-43m", "property": "plasma frequency and Fermi velocity", "method": {"name": "r²SCAN", "program": "The DFT code and BoltzTraP2 26.3.1", "known_error": "In our tests on 28 metals, its plasma frequencies missed the measured ones by 13% in the median and were mostly too high, most of all in the magnets Fe and FeSn, at 1.7 and 2.6 times the measured."}, "notes": ["BoltzTraP2 interpolated the bands from 120 irreducible k-points. The sums over the Fermi surface are at 300 K, without spin–orbit coupling. The plasma frequency is Drude's, unscreened. All electrons are taken to have one mean free path λ, which isn't calculated. Correlations that make electrons heavier are left out."], "structure": {"cell": {"a": 6.112}, "sites": [["Mg", "4a", 0, 0, 0], ["Ir", "4c", 0.25, 0.25, 0.25], ["Pt", "4d", 0.75, 0.75, 0.75], ["Zn", "4b", 0.5, 0.5, 0.5]], "relaxed_in": "r²SCAN", "starting_structure": "a calculated one from the Alexandria database"}, "values": {"plasma_frequency_eV": 6.73, "rms_fermi_velocity_1e5_m_per_s": 9.54, "resistivity_times_mean_free_path_1e-16_ohm_m2": 10.6}, "ground_state": {"method": "r²SCAN", "program": "dft", "energy_above_hull_meV_per_atom": 60, "magnetic_order": "none"}, "notes_on_the_results": {"notes": ["On their own k-mesh, these sums have 0.27 states per eV and atom at the Fermi level."]}, "run_times": {"this_property": ["r²SCAN single point with band energies, 3 runs (4 atoms, 9×9×9 k-mesh): from 7 s (bands at 56 k-points) to 13 s (bands at 320 k-points) on 4 vCPUs (AMD EPYC), summing to 29 s.", "BoltzTraP2, band interpolation and Boltzmann transport, 2 runs (4 atoms, 4 bands): 7 s (120 irreducible k-points) and 8 s (56 irreducible k-points) on 4 vCPUs (AMD EPYC).", "Together these used 2.9 vCPU-minutes."]}}